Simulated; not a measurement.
{"formula": "ZnSb2O6", "space_group": "P4_2/mnm", "property": "point defect", "of": {"defect": "O vacancy", "site": ["O", "4f", 0.3111, 0.3111, 0]}, "method": {"name": "r²SCAN supercell at one k-point, searched from several starting structures in PBEsol, corrected for its size, and set against HSE06's band edges", "program": "VASP 6.6.1, with our DFT code for the band edges and the permittivity, and pydefect 0.10.1 for the correction", "known_error": "Seven anion vacancies' levels were 0.6 eV from measured ones on average; formation energies were 0.5 eV off for Schottky and Frenkel pairs, nearly all in halides, and a like calculation of neutral oxygen vacancies was 0.8 eV off."}, "notes": ["The remaining notes are on the crystal's structure and ground state.", "The gap of an oxide of Zn, Cd, In or tetravalent Sn in r²SCAN is often half the real one."], "caution": "Some of these results are doubtful; see the notes after them.", "structure": {"cell": {"a": 4.682, "c": 9.294}, "sites": [["Zn", "2a", 0, 0, 0], ["Sb", "4e", 0, 0, 0.3322], ["O", "4f", 0.3111, 0.3111, 0], ["O", "8j", 0.3007, 0.3007, 0.3267]], "relaxed_in": "r²SCAN", "starting_structure": "a measured one from the Crystallography Open Database"}, "values": {"host_band_gap_eV": 2.77, "stable_charges": null, "transition_levels": [{"charges": "+2/+1", "above_valence_band_eV": null, "below_conduction_band_eV": null}], "formation_energy_with_fermi_level_at_valence_band_top_eV": {"+2": -2.61, "+1": null}, "formation_energy_with_fermi_level_in_mid_gap_eV": 0.16, "growth_for_these_energies": {"favours_the_defect": "most", "chemical_potentials_from_elements_at_0_K_eV": {"O": -2.04}, "in_equilibrium_with": ["solid ZnSb₂O₄ from the Materials Project"]}, "opposite_growth": {"chemical_potentials_from_elements_at_0_K_eV": {"O": -1.1}, "in_equilibrium_with": ["O₂ gas at 1000 K and 1 bar"], "adds_to_formation_energy_eV": 0.94}}, "ground_state": {"method": "r²SCAN", "program": "our DFT code", "energy_above_hull_meV_per_atom": 0, "magnetic_order": "none"}, "notes_on_the_results": {"notes": ["Charges from +2 to 0 were calculated, in a supercell of 90 atoms whose images lie 10.4 Å apart. There, at one mean-value k-point, away from Γ, VASP relaxed seven defect structures with PBEsol, and then, with r²SCAN, the best at each charge that the defect held. A relaxation stops, often at its first step in the second functional, once it is predicted to gain under 4 meV more in the first or 8 meV in the second, and that gain is counted. One that runs out of steps may have up to 50 meV left. The size correction (after Kumagai and Oba) uses a static permittivity of 10.0 to 12.6 by axis. Of two sites it is on the one that is lowest at a charge of +2, by 0.04 eV in PBEsol. Its other charges were started only there, and on another site its levels may differ.", "Aligned by the mean electrostatic potential, HSE06's valence-band top lies 0.93 eV below r²SCAN's, and its conduction-band bottom 0.28 eV above r²SCAN's, whose gap is 1.56 eV with the supercell's settings. These values leave out spin–orbit coupling, which hardly changes the ground state's gap. Unless it is said below, a deep level stays put while those edges move, so its depth changes by that edge's shift.", "The level (+2/+1) isn't settled: at a charge of +1, the search for a trapped electron found only one that has at most a quarter of its orbital on any one atom, and whose depth this method can't give. Such a carrier can still be a small polaron that one atom shares with its neighbours. By r²SCAN or r²SCAN+rVV10, with the self-interaction taken out, most that we examined had over two thirds of their orbital on seven atoms. Whatever that state's energy, the charges +2 and 0 cross 2.16 eV above the valence-band top and 0.61 eV below the conduction-band bottom.", "At a charge of +2, its 2 nearest Sb (at first 2.00 Å away) move about 0.25 Å outwards, and its nearest Zn (at first 2.06 Å away) moves about 0.2 Å outwards. At a charge of 0, its 2 nearest Sb (at first 2.00 Å away) move about 0.05 Å inwards, and its nearest Zn (at first 2.06 Å away) moves about 0.15 Å outwards.", "No run was made at a negative charge, since the search stops where PBEsol shows no level of the defect's own for more electrons, so such a state isn't ruled out.", "These further numbers aren't settled. A state at a charge of +1 isn't counted, since a carrier might trap itself more deeply. If it is counted, then by r²SCAN's own states, at +2, +1 and 0, the metastable (+2/+1) lies 0.60 eV below the conduction-band bottom. At a charge of +1 the search for a trapped electron found one that is bound by 0.82 eV, but only 22% of it lies on its leading atom. The distortion that traps the electron costs 1.01 eV, so that its light would peak at 0.94 eV.", "Whether a charge more negative than +1 is stable isn't known, since that turns on an energy that this method can't give.", "These numbers aren't settled, and are only for information. The charges that came out stable are +2 and 0. With the Fermi level at the valence-band top, the formation energy came out at 0.06 eV or less at a charge of +1 and 1.71 eV at 0. A bound isn't a run's energy, but that of the next charge with a weakly bound carrier added. Counted from the valence-band top, the runs put the level (+2/0) at 2.16 eV.", "O₂ is taken as no richer than at 1000 K and 1 bar, and all else is at 0 K. With the Fermi level less than 1.30 eV above the valence-band top its energy is below zero, so it would form until it had pushed the Fermi level back.", "HSE06 often makes so wide a gap too narrow, by a few tenths of an eV or, in the widest, by over 2 eV, so levels may lie further from one edge or both than is given, and one just inside the true gap may be missed. The edges' error also passes into the formation energies of charged states, and of those with a shallow or localised carrier."]}, "run_times": {"this_property": ["Our DFT code, r²SCAN single point (18 atoms, 75 k-points): 7 s on 4 vCPUs (Intel Xeon 6975P-C).", "Our DFT code, HSE06 single point with band energies (18 atoms, 75 k-points, bands at 2 k-points): 68 s on 16 vCPUs (AMD EPYC).", "Our DFT code, r²SCAN single point with band energies (18 atoms, 108 k-points, bands at 4 k-points): 11 s on 4 vCPUs (Intel Xeon Platinum 8488C).", "Our DFT code, r²SCAN DFPT Γ-point phonons, permittivity and Born charges with their ground state (18 atoms, 64 k-points, further k-points of its own for the field's response): 2.4 min on 4 vCPUs (AMD EPYC).", "pydefect, finite-size charge corrections, 10 runs: 2 to 4 s each on 4 vCPUs, summing to 24 s.", "Its runs, timed or not, include those on the perfect crystal, and any on an element, but not those behind its hull of competing phases."]}}